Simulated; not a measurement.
{"formula": "KTl3Br4", "space_group": "Cmmm", "property": "band gap", "method": {"name": "HSE06, without phonons or spin–orbit coupling, but for the values that name the coupling", "program": "dft", "known_error": "In our tests on ten halides of Tl or Pb, HSE06 without spin–orbit coupling missed the measured gap by 0.3 eV on average, either way."}, "notes": ["The change that spin–orbit coupling makes to the gap is from HSE06 made self-consistent with it.", "In our tests on five halides of Tl or Pb, HSE06's gap with the coupling was 0.4 to 1.0 eV narrower than the measured one.", "Coordinates of k are in the reciprocal axes of the conventional cell."], "structure": {"cell": {"a": 9.35, "b": 13.176, "c": 4.644}, "sites": [["K", "2a", 0, 0, 0], ["Tl", "2b", 0.5, 0, 0], ["Tl", "4f", 0.25, 0.25, 0.5], ["Br", "4h", 0.2451, 0, 0.5], ["Br", "4i", 0, 0.2473, 0]], "relaxed_in": "r²SCAN+rVV10", "starting_structure": "a calculated one from the Alexandria database"}, "values": {"band_gap_eV": 2.91, "gap_type": "indirect, but nearly direct", "valence_top_at": "Γ", "conduction_bottom_at": "zone-boundary point k = (0, 1, 0.5)", "least_direct_gap_eV": 2.93, "least_direct_gap_at": "zone-boundary point k = (0, 1, 0.5)", "band_gap_with_spin_orbit_eV": 2.59, "least_direct_gap_with_spin_orbit_eV": 2.6}, "ground_state": {"method": "r²SCAN+rVV10", "program": "dft", "energy_above_hull_meV_per_atom": 26, "band_gap_eV": 2.5, "band_gap_with_spin_orbit_eV": 2.18, "magnetic_order": "none"}, "run_times": {"this_property": ["HSE06 single point with band energies, 2 runs (8 atoms): 9 s (12 k-points, bands at 1 k-point) and 12 s (45 k-points, bands at 3 k-points) on 16 vCPUs (AMD EPYC).", "HSE06+SOC single point with band energies (8 atoms, 12 k-points, bands at 1 k-point): 19 s on 16 vCPUs (AMD EPYC).", "Together these used 11 vCPU-minutes."]}}